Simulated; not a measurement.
{"series": "Defects on a site of Cd in zinc-blende CdTe, at the charge +2", "what_changes": "the guest", "about": "These values are gathered from the members' own records, and the series may have further members that aren't given here. A pair of members is compared in the methods that have both. The methods disagree on it if two put it in opposite orders, each by more than any stated margin, and it's otherwise too close to tell if one is within that margin. Signs are counted likewise. A percentage is null where the mean size is within the margin. Agreement between methods doesn't show that they're right.", "quantities": [{"quantity": "the relaxation volume with the Fermi level tied to the conduction band's edge, in Å³", "methods_and_checks": ["Plane-wave PAW DFT, from supercells' stresses, with each method on its own lattice. Against measurements, and as a share of their mean size, HSE06 missed the volumes of 12 dopants in Si, Ge, GaAs and diamond by 20% on average, the pressure shifts of 16 levels in Si, Ge, GaAs and InP by 19%, and the traceless dipoles of 6 defects in Si and diamond by 26%, with every clear sign right. Most of those levels' shifts are largely the band's own. No other host was checked, and so no oxide or nitride."], "members": [{"member": "Ge on a site of Cd", "HSE06": 33.0, "DD-r²SCAN": 31.6, "r²SCAN": 30.6}, {"member": "Hf on a site of Cd", "HSE06": 45.8, "DD-r²SCAN": 44.3, "r²SCAN": 42.6}, {"member": "Mo on a site of Cd", "HSE06": 34.1, "DD-r²SCAN": 33.2, "r²SCAN": 31.0}, {"member": "Nb on a site of Cd", "HSE06": 39.9, "DD-r²SCAN": 38.8, "r²SCAN": 36.9}, {"member": "Pb on a site of Cd", "HSE06": 50.2, "DD-r²SCAN": 49.0, "r²SCAN": 48.7}, {"member": "Re on a site of Cd", "HSE06": 29.7, "DD-r²SCAN": 28.3, "r²SCAN": 26.0}, {"member": "Sb on a site of Cd", "HSE06": 51.8, "DD-r²SCAN": 50.8, "r²SCAN": 49.7}, {"member": "Sn on a site of Cd", "HSE06": 45.0, "DD-r²SCAN": 43.8, "r²SCAN": 43.0}, {"member": "Ta on a site of Cd", "HSE06": 40.3, "DD-r²SCAN": 38.8, "r²SCAN": 37.0}, {"member": "Te on a site of Cd", "HSE06": 55.4, "DD-r²SCAN": 54.4, "r²SCAN": 53.4}, {"member": "W on a site of Cd", "HSE06": 35.0, "DD-r²SCAN": 33.7, "r²SCAN": 31.7}, {"member": "Zr on a site of Cd", "HSE06": 46.6, "DD-r²SCAN": 45.6, "r²SCAN": 44.0}], "agreement": {"margin": 0.7, "all methods": {"on_each_member's_sign": {"agree": 12, "disagree": 0}, "on_each_pair's_order": {"agree": 62, "disagree": 0, "too_close_to_tell": 4}}, "DD-r²SCAN against HSE06": {"on_each_member's_sign": {"agree": 12, "disagree": 0}, "on_each_pair's_order": {"agree": 63, "disagree": 0, "too_close_to_tell": 3}, "mean_difference": -1.21, "mean_absolute_difference_as_percent_of_the_mean_size": 2.9, "mean_absolute_difference_in_changes_between_members_as_percent_of_their_mean_size": 2.6}, "r²SCAN against HSE06": {"on_each_member's_sign": {"agree": 12, "disagree": 0}, "on_each_pair's_order": {"agree": 62, "disagree": 0, "too_close_to_tell": 4}, "mean_difference": -2.68, "mean_absolute_difference_as_percent_of_the_mean_size": 6.4, "mean_absolute_difference_in_changes_between_members_as_percent_of_their_mean_size": 8.2}}}]}